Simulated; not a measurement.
{"formula": "Cu2HgGeSeS3", "space_group": "Cm", "property": "point defect", "of": {"defect": "Al on Ge's site"}, "method": {"name": "HSE06 supercell at one k-point, with the atoms held where r²SCAN left them after a search in PBEsol, and corrected for its size", "program": "VASP 6.6.1, with our DFT code for the band gap and the permittivities, and pydefect 0.10.1 for the correction"}, "notes": ["Only the nearest neighbours are listed, so longer bonds may be left out.", "A shallow level's depth isn't the hybrid's own, since the model takes its mass and permittivity from the study in r²SCAN.", "The remaining notes are on the crystal's structure and ground state.", "r²SCAN puts Cu's and Ag's filled d levels too high, so such a compound's gap is typically 0.6 to 1.1 eV too narrow, and can close."], "caution": "Some of these results are doubtful; see the notes after them.", "structure": {"cell": {"a": 7.894, "b": 7.877, "c": 6.596, "beta": 126.21}, "sites": [["Cu", "4b", 0, 0.2351, 0], ["Hg", "2a", 0.4911, 0, 0.4839], ["Ge", "2a", 0.9815, 0, 0.4806], ["Se", "2a", 0.3548, 0, 0.7649], ["S", "2a", 0.8938, 0, 0.7505], ["S", "4b", 0.3546, 0.2751, 0.2156]], "relaxed_in": "r²SCAN", "starting_structure": "a calculated one from the Open Quantum Materials Database"}, "values": {"host_band_gap_eV": 0.94, "stable_charges": [0, -1], "transition_levels": [{"charges": "0/-1", "above_valence_band_eV": 0.04, "below_conduction_band_eV": 0.9, "kind": "shallow acceptor"}]}, "ground_state": {"method": "r²SCAN", "program": "our DFT code", "energy_above_hull_meV_per_atom": 24, "magnetic_order": "none"}, "notes_on_the_results": {"notes": ["Charges from +1 to −1 were calculated, in a supercell of 48 atoms whose images lie 10.3 Å apart. There, at one mean-value k-point, away from Γ, VASP relaxed ten defect structures with PBEsol, and then, with r²SCAN, the best at each charge that the defect held. A relaxation stops, often at its first step in the second functional, once it is predicted to gain under 4 meV more in the first or 8 meV in the second, and that gain is counted. One that runs out of steps may have up to 50 meV left. The size correction (after Kumagai and Oba) uses a static permittivity of 12.9 to 16.3 by axis, from our DFT code's perturbation theory with r²SCAN. That functional gives this crystal a direct gap of only 0.24 eV, so the permittivity is a rough one, from a coarse k-mesh that avoids the points of high symmetry.", "VASP then ran HSE06 on two of the defect's structures and on the perfect cell, with the atoms held. Those are the states that were stable in r²SCAN or might become so, and the hybrid hasn't tested any other charge. The valence-band top is the perfect cell's highest level, moved by r²SCAN's step from its k-point to the true top, and the gap of 0.9 eV is HSE06's by our DFT code. These values leave out spin–orbit coupling, which hardly changes the ground state's gap.", "As the Fermi level rises through the gap, the defect's charge goes from 0 to −1. (0/−1) is shallow: no deeper state of its hole was found, and a hydrogen-like model with a calculated band mass of 0.68 free-electron masses binds it by roughly 0.043 eV. No positive state was found to be stable in the gap.", "Counting from the valence-band top, the study from r²SCAN's energies, in the same gap, has (0/−1) shallow, about 0.043 eV from the valence-band top by a hydrogen-like model.", "At a charge of −1, it has 3 S at 2.25 Å and 1 Se at 2.38 Å, where Ge had 3 S at 2.26 Å and 1 Se at 2.38 Å.", "In HSE06 some of the charge is in a band at a charge of 0, so that state is left out.", "These further numbers aren't settled. A state at a charge of 0 isn't counted, since some of the charge is in a band. If it is counted, then by HSE06's own states, at 0 and −1, (0/−1) lies 0.13 eV above the valence-band top. The energy of so spread a hole depends on the cell. At its one k-point, the perfect crystal's highest filled level lies 0.17 eV below the valence-band top, and the hole gains up to 0.13 eV by exchange with itself."], "on_the_method": {"known_error": "Only two deep acceptors' levels were checked, which were 0.06 and 0.13 eV deeper than measured."}}, "run_times": {"this_property": ["Our DFT code, r²SCAN single point (8 atoms, 60 k-points): 10 s on 4 vCPUs (AMD EPYC).", "Our DFT code, HSE06 single point with band energies, 2 runs (8 atoms, 100 k-points): 84 s (bands at 3 k-points) and 1.8 min (bands at 5 k-points) on 16 vCPUs (AMD EPYC).", "Our DFT code, HSE06 single point (8 atoms, 100 k-points): 56 s on 16 vCPUs (AMD EPYC).", "Our DFT code, r²SCAN single point with band energies (8 atoms, 128 k-points, bands at 4 k-points): 15 s on 4 vCPUs (AMD EPYC).", "Our DFT code, r²SCAN DFPT permittivity and Born charges with their ground state (8 atoms, 60 k-points): 2.8 min on 16 vCPUs (AMD EPYC).", "Our DFT code, r²SCAN DFPT Γ-point phonons with their ground state (8 atoms, 60 k-points): 13 min on 16 vCPUs (AMD EPYC).", "pydefect, finite-size charge corrections, 10 runs: 2 to 3 s each on 4 vCPUs, summing to 21 s.", "Its runs, timed or not, include those on the perfect crystal, and the semilocal search for the defect's structures."]}}